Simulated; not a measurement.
{"formula": "Y2MnScS6", "space_group": "P2_1/c", "property": "refractive index and optical absorption", "method": {"name": "r²SCAN by independent particles, moved to HSE06's gap, without excitons, local fields, phonons or spin–orbit coupling", "program": "dft", "known_error": "We have no test on magnets, and in our tests on 54 other crystals with direct gaps over 1.2 eV, it missed the refractive index measured below the gap by 3% on average."}, "notes": ["In a magnet one shift for all transitions is crude, and those within an ion's own shell, which colour many such crystals, are missing.", "HSE06 can hold up moments and open a false gap in a compound that is really a metal, as many with one d electron or a mixed valence are.", "The onsets share the error of HSE06's gap. In our tests on 44 magnetic insulators of 3d metals, HSE06 missed the measured gap, mostly an edge of absorption, by 0.7 eV on average, and was usually too wide.", "The remaining notes are on the crystal's structure and ground state.", "r²SCAN can choose the wrong magnetic order, or give one to a crystal that really has none."], "caution": "The crystal's structure or ground state is in some doubt; see the notes after the results.", "structure": {"cell": {"a": 6.301, "b": 7.052, "c": 11.114, "beta": 124.51}, "sites": [["Y", "4e", 0.2082, 0.1074, 0.749], ["Mn", "2a", 0, 0, 0], ["Sc", "2d", 0.5, 0, 0.5], ["S", "4e", 0.1062, 0.179, 0.4318], ["S", "4e", 0.2554, 0.6745, 0.4398], ["S", "4e", 0.3774, 0.0398, 0.2391]], "relaxed_in": "r²SCAN", "starting_structure": "a calculated one from the Alexandria database"}, "values": {"refractive_index_at_long_wavelengths": 2.97, "electronic_permittivity": 8.79, "refractive_index_at_589_nm": 3.0, "refractive_index_at_589_nm_by_polarisation": {"at 6° from c": 2.82, "at 38° from a": 3.04, "at 14° from b": 3.16}, "birefringence_at_long_wavelengths": 0.233, "birefringence_at_589_nm": 0.336, "abbe_number": null, "onset_of_direct_absorption_at_1_per_μm_eV": 1.05, "onset_above_band_gap_eV": 0.02, "onset_of_direct_absorption_at_10_per_μm_eV": 2.03, "direct_absorption_at_589_nm_per_μm": 11, "efficiency_of_an_ideal_solar_cell_0.5_μm_thick_by_direct_absorption_percent": 30.8}, "ground_state": {"method": "r²SCAN", "program": "dft", "energy_above_hull_meV_per_atom": 36, "magnetic_order": "antiferromagnetic"}, "notes_on_the_results": {"notes": ["Every transition is moved up by 0.41 eV, which makes the least direct gap 1.05 eV, as in HSE06. That is also its band gap, to within 0.02 eV.", "The transition across r²SCAN's least direct gap is forbidden or nearly so: its Kane energy 2|p|²/m is under 0.01 eV. The first transition at that point whose mean Kane energy is 1 eV or more lies 2.48 eV higher.", "The polarisations' onsets lie close together: their spread, from where one reaches 1 per μm to where all do, is 0.06 eV.", "Up to 8 eV, the mean ε₂, smoothed, has peaks of 2.8 at 2.0 eV and 8.6 at 5.7 eV.", "Light of 589 nm lies above the direct gap, so the index there is the real part of a complex one, which we haven't tested and which can change fast with the wavelength. The mean index doesn't rise from 656 nm to 486, where it is 3.05 and 3.04, so it has no Abbe number.", "Sunlight (AM1.5G) offers 46.6 mA/cm² above the band gap of 1.03 eV, of which a film 500 nm thick on a mirror, with no reflection at its front, absorbs 45.3. With only the radiative loss of a perfect absorber with that gap, a film's efficiency would be 30.8%.", "The remaining notes are on the crystal's structure and ground state.", "In rougher runs, whose k-points may differ, another magnetic order has nearly the lowest one's energy, and a gap in r²SCAN that is about 0.4 eV narrower.", "Without a U, the gap in r²SCAN of a compound with moments on an open d shell can be several times too narrow."]}, "run_times": {"this_property": ["HSE06 single point with band energies (40 atoms, 9 k-points, bands at 11 k-points, spin-polarised): 2.6 min on 32 vCPUs (AMD EPYC).", "PBEsol+U single point, 2 runs (40 atoms, 4 k-points, spin-polarised): 19 s each on 4 vCPUs (AMD EPYC).", "PBEsol+U search for the lowest filling of the orbitals (40 atoms, 4 k-points, spin-polarised, light settings): 50 s on 4 vCPUs (AMD EPYC).", "HSE06 single point with band energies (40 atoms, 9 k-points, bands at 11 k-points, spin-polarised): 25 min on 32 vCPUs (AMD EPYC).", "r²SCAN single point with independent-particle optics (40 atoms, 120 k-points, 235 empty bands, spin-polarised): 76 min on 32 vCPUs (AMD EPYC).", "r²SCAN single point with independent-particle optics (40 atoms, 120 k-points, 1 k-point for the optics, 136 empty bands, spin-polarised): 15 min on 16 vCPUs (AMD EPYC).", "Together these used 59 vCPU-hours."]}}